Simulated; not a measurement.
{"title": "Selective deposition: binding and first reactions of SiH(NMe₂)₃ [tris(dimethylamino)silane] on methylated amorphous SiO₂ (a model of SiOCH), with 2.8 Si–CH₃ and 1.4 OH per nm²", "notation": "A star marks what is bound to the surface. NMe₂ is dimethylamido.", "series": [{"series": "Selective deposition: SiH(NMe₂)₃ [tris(dimethylamino)silane] on each surface", "what_changes": "the surface"}, {"series": "Selective deposition: each precursor on methylated amorphous SiO₂ (a model of SiOCH), with 2.8 Si–CH₃ and 1.4 OH per nm²", "what_changes": "the precursor"}], "method": {"slab": "The slab was cut from a glass that the learned potential PET-MAD-S 1.6 quenched from the melt, and that r²SCAN+rVV10 relaxed to zero stress. Its lower part is held, and the cut bonds there are capped with H or OH. That potential chose which silanols to condense, and CH₃ then took the place of four of the six OH that were left. One OH lies in the open, and the other is sheltered, on a Si that also bears a CH₃. r²SCAN+rVV10 relaxed that, and found none of a learned potential's annealed forms lower. For this record DFT relaxed all but the 34 held atoms of the slab's 109 (Si₂₉C₄H₂₀O₅₆), in a periodic cell of 12.05 by 12.04 Å at 91° (1.45 nm²) that is 32.5 Å high.", "dft": "Plane-wave PAW DFT, with a cutoff of 540 eV (around which the plane waves fade out), the Γ point alone, Gaussian smearing of 0.01 eV and a dipole correction. Each gas is one molecule in a box, at the same cutoff. Structures were converged on r²SCAN+rVV10's own forces, to 0.03 eV/Å unless a doubt says otherwise, by our optimiser, in which a learned potential only chooses the next point. Each energy is then a single point with a search for lower electronic states, magnetic ones included. The values in HSE06-D3(BJ), optB88-vdW, rev-vdW-DF2 and ωB97M-V are such single points on r²SCAN+rVV10's structures, and not those methods' own minima or saddles.", "search_for_poses": "Poses of the whole molecule were proposed by the learned potential PET-MAD-S 1.6.0 and another learned potential, from 240 starts and by brief heating. DFT relaxed 7 of the lowest. The bound state is the lowest that stayed whole, of those and of the reactions' own starts, and a lower one may exist.", "search_for_reactions": "The sorts of reaction were chosen by rule, from the molecule's groups and the face's sites. Each was searched with the potential PET-MAD (PET-MAD-S 1.6, learned from r²SCAN without spin), with D3(BJ) added, from many docked starts at a few sites of each kind and from the lowest poses, by climbing from half-made bonds and by driving them. A second search with a learned potential proposed further paths. DFT followed the likeliest paths of the likeliest sorts, going by their tops and by how firmly their products are held. A product is its own path's, and a lower one may lie at another site. A saddle has a negative curvature in DFT, and was followed down on both sides. No barrier was searched for between the gas, the bound state and a path's own start. A lower path, or another reaction altogether, may exist.", "warnings": "The optimiser's points go through the program's interface for dynamics, which can warn of a trajectory's energy whenever the search jumps to an unrelated structure. A real change of electronic state at a given structure shows against its single point, and is then listed as a doubt.", "states": "All of these are r²SCAN+rVV10's, unless a key names another method. An atom's number is its place in the cell, and a bonded neighbour is any atom within about 1.3 times the sum of the covalent radii, which at a saddle can be a mere contact. Energies count from the surface before the step, with any arriving gas far away. An imaginary wavenumber is from DFT's curvature along a direction that the optimiser's model gave, so its size is a lower limit. A slab's gap and edges are those of the whole thin slab at its k-points, surface states and underside included, so they aren't the material's own. Where a molecule has no bound empty level, its LUMO is a state of its box. The dipole is the whole cell's, and is positive where its positive end is on top. Lists of vibrations hold the other atoms still, and so can give a smaller imaginary one. Positions are those of the molecule and the atoms that hold it, with the vacuum along +z."}, "known_errors": ["This method's transition states missed our check against measurements: r²SCAN+rVV10 put 18 of 19, mostly of small molecules on silicon and metals, lower against the gas than experiments do, and was off by 0.38 eV on average (76% of their mean size, or 3.7 decades in a rate at 250 °C), and rev-vdW-DF2 by 0.30 eV (59%). A second check judged r²SCAN+rVV10's mean errors by pass marks that we fixed beforehand. Its measurements are mostly of small molecules, and its desorptions mostly of weakly bound ones, near 200 K. The 55 free-energy barriers to desorption from metals were 22% off, mostly too high, which passes, but is no better than guessing one value for all (rev-vdW-DF2 was 30% off, mostly too low, and misses). Without Au and Ag r²SCAN+rVV10's error is 32%, which would miss. The 31 on bare oxides and graphite were 18% off, which passes (rev-vdW-DF2 was 29% off, and misses). The 20 prefactors of desorption were 1.5 decades off, mostly too high, which only just passes, but is no better than guessing one value for all. The 16 free-energy barriers to a first reaction on metals were 26% off, mostly too low, which misses (rev-vdW-DF2 was 26% off, mostly too low, and misses). The 14 free-energy barriers to a layer's decomposition on metals were 51% off, mostly too high, which misses, and is no better than guessing one value for all (rev-vdW-DF2 was 50% off, and misses). The worst was four times too high, in a perfect layer that left its fragments no free site, and 3 more layers gave no value. The 10 chances that a precursor reacts at a collision were 4.2 decades off, too high in 8, which misses, and is no better than guessing one value for all (rev-vdW-DF2 was 4.0 decades off, too high in 8, and misses). About half of those references are our estimates from the dose that saturates a face, whereas the calculation is for its best site. The 12 chances that H₂ or CH₄ reacts at a collision with a metal were 1.6 decades off, too high in 12, which passes (rev-vdW-DF2 was 1.0 decades off, too high in 10, and passes). The 43 full layers' densities were 27% off, which misses. On metals the outcome was right for 42 of 43 molecules that react on heating, and 18 of 27 that leave whole, which misses. Another 5 of its slowest cases hadn't ended. No rate was checked for a precursor of Mo, Ru or Hf, on a native oxide, or for any precursor on a layer.", "In r²SCAN+rVV10, 39 bound states moved by 0.02 eV on average (1% of the binding), and by 0.2 eV at most. The tops of 34 fastest reactions moved by 0.11 eV (11% of the barrier): four were lower by 0.1 to 0.5 eV, and three were higher, the worst by 0.8 and 1.2 eV. Once a slower reaction's top fell by 0.5 eV, which made it the fastest. Both searches share their potentials and their rules for sites, so they can miss the same path.", "Outside the rates, energies are electronic ones, extrapolated to no smearing, with no zero-point, thermal or entropy terms and no spin–orbit coupling. They hold for this slab and coverage, and the slab's size wasn't varied for this case.", "The face is one ideal slab, without steps, defects or impurities other than any that its description names, and it carries one such molecule in each cell.", "These are calculated steps on ideal slabs, and no forecast of whether or where a film grows, even where the methods agree. A rule that we built on such steps called 22 of 50 published cases of selective deposition rightly (44%), where always saying “no selectivity” gets 25.", "The SiOCH slab may not be in its lowest form. "], "doubts": ["This is one patch of 1.5 nm² of one glass, whose sites differ from each other and from other patches'. It has strained small rings, and hollows about 5 Å deep. Its methyls are all on top, where a real low-k film also has them inside, and often pores."], "binding": {"value": {"quantity": "adsorption energy, which is negative where it binds. With its sign turned it's the barrier to desorption, if none lies in the way of adsorption", "eV": {"r²SCAN+rVV10": -0.88, "HSE06-D3(BJ)": -0.92, "optB88-vdW": -1.06, "rev-vdW-DF2": -0.82, "ωB97M-V": -0.87}, "agreement": "The slab's 5 methods with dispersion agree on the sign, and span 0.24 eV, or 27% of r²SCAN+rVV10's value."}, "relaxed_poses_above_the_lowest_in_r²SCAN+rVV10_eV": "0.00, 0.01, 0.01, 0.03, 0.07, 0.22, 0.23. These are the relaxations' own energies, before any search for a lower magnetic state.", "held_by": "1 hydrogen bond between its N and the face's H", "shortest_distances_Å": {"its N to the face's H": 1.65}, "states": {"the surface alone": {"bonded_neighbours_Å": {"H107": "O106 0.96"}, "bader_charges_e": {"H107": 0.61}, "gap_eV": {"r²SCAN+rVV10": 6.29, "HSE06-D3(BJ)": 7.33}, "band_edges_from_the_vacuum_eV": {"r²SCAN+rVV10": {"highest_filled": -7.73, "lowest_empty": -1.43}, "HSE06-D3(BJ)": {"highest_filled": -8.57, "lowest_empty": -1.24}}, "dipole_e_Å": -0.13}, "the free molecule": {"bonded_neighbours_Å": {"Si110": "H111 1.49, N113 1.71, N131 1.72, N122 1.72", "N122": "C123 1.45, C121 1.45, Si110 1.72", "C123": "H128 1.09, H129 1.10, H127 1.10, N122 1.45"}, "bader_charges_e": {"Si110": 3.12, "N122": -1.54, "C123": 0.41}, "homo_lumo_gap_eV": {"r²SCAN+rVV10": 4.7, "HSE06-D3(BJ)": 5.08}}, "the bound molecule": {"bonded_neighbours_Å": {"H107": "O106 1.01", "Si110": "H111 1.49, N131 1.71, N113 1.71, N122 1.76", "N122": "C121 1.46, C123 1.47, Si110 1.76", "C123": "H128 1.09, H129 1.09, H127 1.10, N122 1.47"}, "bader_charges_e": {"H107": 0.63, "Si110": 3.11, "N122": -1.49, "C123": 0.36, "sum over the atoms from the gas": 0.09}, "gap_eV": {"r²SCAN+rVV10": 3.83, "HSE06-D3(BJ)": 4.67}, "dipole_e_Å": 0.12}}, "vibrations": {"method": "r²SCAN+rVV10, harmonic, with imaginary wavenumbers written as negative", "moving_atoms": "C6H20N3Si", "zero_point_energy_less_the_reactants_eV": 0.05, "wavenumbers_per_cm": [3118, 3113, 3112, 3087, 3085, 3084, 3042, 3020, 3015, 3006, 3004, 2986, 2978, 2969, 2967, 2962, 2952, 2948, 2684, 2188, 1524, 1522, 1511, 1501, 1497, 1493, 1488, 1482, 1476, 1474, 1472, 1467, 1467, 1460, 1452, 1441, 1438, 1427, 1324, 1318, 1280, 1197, 1192, 1185, 1168, 1166, 1163, 1149, 1121, 1120, 1115, 1090, 1087, 1068, 1014, 1009, 972, 958, 877, 819, 716, 682, 622, 463, 409, 400, 337, 330, 319, 307, 271, 258, 230, 223, 218, 210, 195, 194, 151, 126, 112, 106, 84, 74, 62, 53, 43, 35, 24, 16]}, "positions_Å": "O106 11.30 0.99 15.77; H107 11.35 0.41 16.60; Si110 12.74 -0.02 18.98; H111 12.89 -0.92 20.15; C112 12.99 2.05 20.72; N113 12.31 1.53 19.55; C114 11.71 2.59 18.75; H115 13.81 2.73 20.46; H116 13.40 1.23 21.31; H117 12.29 2.60 21.36; H118 11.25 2.20 17.85; H119 12.46 3.33 18.44; H120 10.95 3.12 19.33; C121 10.04 -0.45 18.46; N122 11.41 -0.54 17.94; C123 11.63 -1.81 17.25; H124 9.90 0.48 19.00; H125 9.81 -1.29 19.14; H126 9.33 -0.49 17.63; H127 11.52 -2.67 17.91; H128 12.64 -1.83 16.83; H129 10.92 -1.92 16.43; C130 14.47 0.70 16.97; N131 14.21 -0.14 18.13; C132 15.12 -1.26 18.24; H133 13.81 1.58 16.97; H134 14.30 0.17 16.02; H135 15.51 1.05 16.97; H136 16.16 -0.90 18.32; H137 14.89 -1.84 19.13; H138 15.07 -1.92 17.37"}, "reactions": [{"sort": "exchange of its NMe₂ with the face's O–H", "equation": "O–H* + SiH(NMe₂)₃ → O–SiH(NMe₂)₂* + HNMe₂", "reacting_bonds": {"where_the_path's_search_began": "at an OH bonded to one Si, with that group's own hydrogen", "bonds_to_form": ["H107–N122", "Si110–O106"], "bonds_to_break": ["O106–H107"], "bonds_free_to_break_or_stay": ["Si110–N122"]}, "outcome": "One saddle was found on the path. DFT relaxed another start at this site to a minimum with the by-product still adsorbed, and that gives the products on the surface. No way to it was joined.", "values": [{"quantity": "barrier, from the bound molecule to the highest saddle", "eV": {"r²SCAN+rVV10": 0.52, "HSE06-D3(BJ)": 0.53, "optB88-vdW": 0.46, "rev-vdW-DF2": 0.47, "ωB97M-V": 0.48}, "agreement": "The slab's 5 methods with dispersion span 0.07 eV, or 13% of r²SCAN+rVV10's value."}, {"quantity": "energy of the highest saddle, from the reactants apart", "eV": {"r²SCAN+rVV10": -0.36, "HSE06-D3(BJ)": -0.39, "optB88-vdW": -0.6, "rev-vdW-DF2": -0.34, "ωB97M-V": -0.4}, "agreement": "The slab's 5 methods with dispersion agree on the sign, and span 0.26 eV, or 72% of r²SCAN+rVV10's value."}, {"quantity": "reaction energy with all the products on the surface, from the reactants apart", "eV": {"r²SCAN+rVV10": -1.38, "HSE06-D3(BJ)": -1.49, "optB88-vdW": -1.61, "rev-vdW-DF2": -1.27, "ωB97M-V": -1.45}, "agreement": "The slab's 5 methods with dispersion agree on the sign, and span 0.34 eV, or 25% of r²SCAN+rVV10's value."}, {"quantity": "reaction energy with the by-product in the gas, from the reactants apart", "eV": {"r²SCAN+rVV10": -1.03, "HSE06-D3(BJ)": -1.11, "optB88-vdW": -1.12, "rev-vdW-DF2": -0.94, "ωB97M-V": -1.06}, "agreement": "The slab's 5 methods with dispersion agree on the sign, and span 0.18 eV, or 17% of r²SCAN+rVV10's value."}, {"quantity": "desorption energy of the by-product, which includes the surface's relaxation afterwards, with no barrier searched for", "eV": {"r²SCAN+rVV10": 0.35, "HSE06-D3(BJ)": 0.37, "optB88-vdW": 0.49, "rev-vdW-DF2": 0.33, "ωB97M-V": 0.39}, "agreement": "The slab's 5 methods with dispersion agree on the sign, and span 0.16 eV, or 46% of r²SCAN+rVV10's value."}], "states": [{"state": "the path's start", "is": "a minimum", "energy_eV": -0.73, "lengths_Å": {"H107–N122": 1.63, "Si110–O106": 3.63, "O106–H107": 1.01, "Si110–N122": 1.76}, "bonded_neighbours_Å": {"O106": "H107 1.01, Si71 1.59", "H107": "O106 1.01", "Si110": "H111 1.48, N131 1.71, N113 1.71, N122 1.76", "N122": "C121 1.46, C123 1.46, Si110 1.76"}, "bader_charges_e": {"O106": -1.53, "H107": 0.64, "Si110": 3.11, "N122": -1.49, "sum over the atoms from the gas": 0.09}, "gap_eV": {"r²SCAN+rVV10": 4.05, "HSE06-D3(BJ)": 4.87}, "dipole_e_Å": 0.24}, {"state": "the saddle", "is": "a saddle", "energy_eV": -0.36, "lengths_Å": {"H107–N122": 1.06, "Si110–O106": 2.48, "O106–H107": 1.61, "Si110–N122": 1.87}, "angles_deg": {"O106–H107–N122": 132, "Si110–N122–H107": 96, "H107–O106–Si110": 62, "N122–Si110–O106": 67}, "imaginary_wavenumber_per_cm": 63, "bonded_neighbours_Å": {"O106": "Si71 1.56", "H107": "N122 1.06", "Si110": "H111 1.47, N113 1.71, N131 1.72, N122 1.87", "N122": "H107 1.06, C121 1.47, C123 1.48, Si110 1.87"}, "bader_charges_e": {"O106": -1.59, "H107": 0.52, "Si110": 3.08, "N122": -1.38}, "gap_eV": {"r²SCAN+rVV10": 4.4, "HSE06-D3(BJ)": 5.07}, "dipole_e_Å": 0.53}, {"state": "the path's end", "is": "a minimum", "energy_eV": -0.68, "lengths_Å": {"H107–N122": 1.02, "Si110–O106": 1.81, "O106–H107": 2.1, "Si110–N122": 2.0}, "bonded_neighbours_Å": {"O106": "Si71 1.58, Si110 1.81", "H107": "N122 1.02", "Si110": "H111 1.49, N113 1.74, N131 1.79, N122 2.00, O106 1.81", "N122": "H107 1.02, C121 1.47, C123 1.48, Si110 2.00"}, "bader_charges_e": {"O106": -1.67, "H107": 0.41, "Si110": 3.13, "N122": -1.23}, "gap_eV": {"r²SCAN+rVV10": 3.28, "HSE06-D3(BJ)": 4.11}, "dipole_e_Å": 0.04}, {"state": "the surface after the step", "is": "a minimum", "lengths_Å": {"Si110–O106": 1.65}, "bonded_neighbours_Å": {"O106": "Si71 1.60, Si110 1.65", "Si110": "H111 1.48, O106 1.65, N131 1.70, N113 1.71"}, "bader_charges_e": {"O106": -1.69, "Si110": 3.16}, "gap_eV": {"r²SCAN+rVV10": 4.02, "HSE06-D3(BJ)": 4.9}, "band_edges_from_the_vacuum_eV": {"r²SCAN+rVV10": {"highest_filled": -5.2, "lowest_empty": -1.18}, "HSE06-D3(BJ)": {"highest_filled": -5.88, "lowest_empty": -0.98}}, "dipole_e_Å": 0.05}, {"state": "the leaving gas", "is": "a molecule of C₂H₇N", "lengths_Å": {"H107–N122": 1.01}, "bonded_neighbours_Å": {"H107": "N122 1.01", "N122": "H107 1.01, C121 1.45, C123 1.45"}, "bader_charges_e": {"H107": 0.34, "N122": -1.03}, "homo_lumo_gap_eV": {"r²SCAN+rVV10": 5.15, "HSE06-D3(BJ)": 5.6}}, {"state": "the products together on the surface", "bonded_neighbours_Å": {"O106": "Si71 1.61, Si110 1.66", "H107": "N122 1.01", "Si110": "H111 1.49, O106 1.66, N131 1.70, N113 1.70", "N122": "H107 1.01, C121 1.45, C123 1.45"}, "bader_charges_e": {"O106": -1.69, "H107": 0.35, "Si110": 3.15, "N122": -1.04}, "gap_eV": {"r²SCAN+rVV10": 3.81, "HSE06-D3(BJ)": 4.73}, "dipole_e_Å": -0.04}], "vibrations_at_its_top": {"method": "r²SCAN+rVV10, harmonic, with imaginary wavenumbers written as negative", "moving_atoms": "C6H20N3OSi", "zero_point_energy_less_the_reactants_eV": 0.12, "wavenumbers_per_cm": [3151, 3139, 3130, 3124, 3124, 3115, 3104, 3095, 3043, 3035, 3011, 3000, 2988, 2972, 2966, 2959, 2952, 2941, 2828, 2285, 1525, 1521, 1514, 1506, 1502, 1495, 1492, 1486, 1484, 1481, 1474, 1469, 1467, 1463, 1456, 1451, 1433, 1433, 1420, 1315, 1314, 1262, 1214, 1201, 1184, 1169, 1164, 1144, 1123, 1118, 1108, 1085, 1084, 1046, 1037, 1017, 1006, 940, 912, 869, 762, 684, 649, 571, 455, 441, 397, 387, 345, 322, 306, 297, 284, 264, 256, 252, 239, 223, 220, 213, 200, 145, 137, 128, 113, 89, 86, 78, 63, 44, 25, 21, -70]}, "positions_Å": {"the saddle": "Si71 10.38 0.73 14.58; O106 11.27 0.91 15.85; H107 12.44 1.86 16.43; Si110 12.73 -0.03 17.63; H111 12.79 -0.98 16.51; C112 10.32 1.19 18.50; N113 11.41 0.25 18.68; C114 11.05 -0.80 19.62; H115 9.45 0.71 18.03; H116 10.60 2.01 17.84; H117 10.01 1.59 19.47; H118 11.86 -1.52 19.73; H119 10.15 -1.34 19.29; H120 10.84 -0.38 20.61; C121 13.60 2.63 18.06; N122 13.30 1.64 17.01; C123 14.43 1.49 16.06; H124 12.74 2.73 18.73; H125 13.83 3.59 17.61; H126 14.46 2.29 18.64; H127 14.69 2.46 15.64; H128 14.13 0.82 15.26; H129 15.30 1.07 16.58; C130 14.99 -1.54 18.19; N131 14.00 -0.59 18.64; C132 14.23 -0.15 20.00; H133 14.77 -1.88 17.18; H134 15.02 -2.42 18.85; H135 16.00 -1.11 18.18; H136 15.21 0.34 20.11; H137 13.46 0.55 20.32; H138 14.22 -1.00 20.69", "the surface after the step": "Si71 10.31 0.70 14.49; O106 11.16 0.88 15.83; Si110 12.06 0.16 17.01; H111 12.46 -1.17 16.49; C112 9.60 0.15 18.34; N113 11.05 0.18 18.39; C114 11.56 -0.17 19.70; H115 9.20 -0.85 18.58; H116 9.24 0.43 17.35; H117 9.17 0.86 19.06; H118 12.65 -0.14 19.69; H119 11.25 -1.17 20.01; H120 11.21 0.54 20.46; C130 14.79 0.57 16.85; N131 13.50 0.96 17.39; C132 13.53 2.25 18.05; H133 14.73 -0.44 16.44; H134 15.56 0.56 17.63; H135 15.13 1.24 16.05; H136 13.85 3.05 17.37; H137 12.53 2.50 18.43; H138 14.22 2.24 18.90"}}, {"sort": "exchange of its H with the face's O–H", "equation": "O–H* + SiH(NMe₂)₃ → O–Si(NMe₂)₃* + H₂", "reacting_bonds": {"where_the_path's_search_began": "at an OH bonded to one Si, with that group's own hydrogen", "bonds_to_form": ["H107–H111", "Si110–O106"], "bonds_to_break": ["O106–H107", "Si110–H111"]}, "outcome": "One saddle was found on the path.", "values": [{"quantity": "barrier, from the bound molecule to the highest saddle", "eV": {"r²SCAN+rVV10": 1.79, "HSE06-D3(BJ)": 1.87, "optB88-vdW": 1.78, "rev-vdW-DF2": 1.76, "ωB97M-V": 1.87}, "agreement": "The slab's 5 methods with dispersion span 0.11 eV, or 6% of r²SCAN+rVV10's value."}, {"quantity": "energy of the highest saddle, from the reactants apart", "eV": {"r²SCAN+rVV10": 0.91, "HSE06-D3(BJ)": 0.95, "optB88-vdW": 0.71, "rev-vdW-DF2": 0.95, "ωB97M-V": 1.0}, "agreement": "The slab's 5 methods with dispersion agree on the sign, and span 0.29 eV, or 32% of r²SCAN+rVV10's value."}, {"quantity": "reaction energy with all the products on the surface, from the reactants apart", "eV": {"r²SCAN+rVV10": -1.84, "HSE06-D3(BJ)": -1.86, "optB88-vdW": -2.07, "rev-vdW-DF2": -1.72, "ωB97M-V": -1.92}, "agreement": "The slab's 5 methods with dispersion agree on the sign, and span 0.35 eV, or 19% of r²SCAN+rVV10's value."}, {"quantity": "reaction energy with the by-product in the gas, from the reactants apart", "eV": {"r²SCAN+rVV10": -1.75, "HSE06-D3(BJ)": -1.76, "optB88-vdW": -1.95, "rev-vdW-DF2": -1.63, "ωB97M-V": -1.81}, "agreement": "The slab's 5 methods with dispersion agree on the sign, and span 0.32 eV, or 18% of r²SCAN+rVV10's value."}, {"quantity": "desorption energy of the by-product, which includes the surface's relaxation afterwards, with no barrier searched for", "eV": {"r²SCAN+rVV10": 0.09, "HSE06-D3(BJ)": 0.1, "optB88-vdW": 0.12, "rev-vdW-DF2": 0.09, "ωB97M-V": 0.11}, "agreement": "The slab's 5 methods with dispersion agree on the sign, and span 0.03 eV, about a value near zero."}], "states": [{"state": "the saddle", "is": "a saddle", "energy_eV": 0.91, "lengths_Å": {"H107–H111": 0.89, "Si110–O106": 2.13, "O106–H107": 1.36, "Si110–H111": 1.77}, "angles_deg": {"O106–H107–H111": 154, "Si110–H111–H107": 80, "H107–O106–Si110": 58, "H111–Si110–O106": 68}, "imaginary_wavenumber_per_cm": 773, "bonded_neighbours_Å": {"O106": "Si71 1.59, Si110 2.13", "H107": "H111 0.89, Si110 1.83", "Si110": "N122 1.70, N131 1.70, N113 1.73, H111 1.77, H107 1.83, O106 2.13", "H111": "H107 0.89, Si110 1.77"}, "bader_charges_e": {"O106": -1.55, "H107": 0.34, "Si110": 3.16, "H111": -0.42}, "gap_eV": {"r²SCAN+rVV10": 4.06, "HSE06-D3(BJ)": 4.91}, "dipole_e_Å": 0.21}, {"state": "the path's end", "is": "a minimum", "energy_eV": -1.84, "lengths_Å": {"H107–H111": 0.75, "Si110–O106": 1.64, "O106–H107": 3.25, "Si110–H111": 4.11}, "bonded_neighbours_Å": {"O106": "Si71 1.59, Si110 1.64", "H107": "H111 0.75", "Si110": "O106 1.64, N131 1.70, N122 1.71, N113 1.71", "H111": "H107 0.75"}, "bader_charges_e": {"O106": -1.69, "H107": 0.03, "Si110": 3.26, "H111": -0.03}, "gap_eV": {"r²SCAN+rVV10": 3.87, "HSE06-D3(BJ)": 4.76}, "dipole_e_Å": 0.05}, {"state": "the surface after the step", "is": "a minimum", "lengths_Å": {"Si110–O106": 1.64}, "bonded_neighbours_Å": {"O106": "Si71 1.59, Si110 1.64", "Si110": "O106 1.64, N131 1.71, N122 1.71, N113 1.71"}, "bader_charges_e": {"O106": -1.69, "Si110": 3.26}, "gap_eV": {"r²SCAN+rVV10": 3.83, "HSE06-D3(BJ)": 4.72}, "band_edges_from_the_vacuum_eV": {"r²SCAN+rVV10": {"highest_filled": -5.02, "lowest_empty": -1.19}, "HSE06-D3(BJ)": {"highest_filled": -5.7, "lowest_empty": -0.97}}, "dipole_e_Å": 0.05}]}], "rates": {"about": "Rates are by transition-state theory, from each named method's energies on r²SCAN+rVV10's structures, with a value for each temperature. The spread is the range of the methods' logarithms. rev-vdW-DF2 and optB88-vdW are close kin, so their agreement shows little. Gases are ideal, with their translation, rigid rotation, symmetry number and spin. Calculated vibrations are r²SCAN+rVV10's harmonic ones, of the whole molecule and of the surface's light atoms that it engages. A small imaginary one counts as real, and any under 50 cm⁻¹ is raised to that. Estimated vibrations come from a rule of ours, which turns a gas's rigid motions into soft vibrations and is fitted to calculated ones, so their prefactors are only typical ones. On 919 calculated states, most of them outside that fit, it misses the free energy's thermal part by 12% on average (about 13-fold in a rate at 280 °C), and by far more with bulky ligands, so it's shifted to match a like calculated state where there is one. Every site is taken to cover 0.2 nm², to match the calculated one, to ignore its neighbours and to trap each molecule that strikes it while it's empty. Desorption follows from that by detailed balance. “At once” marks a constant over kT/h, about 10¹³ s⁻¹, where this theory fails and no spread is given. A reaction's rate is how fast an unreacted site is converted for good, if that were its only reaction. A product can fall back until its by-product leaves, or until a further step uses it up, which is assumed to take a second. Only the time that a site spends unreacted is counted, so a rate can exceed that step's. The rate includes the wait for a molecule, so it can't exceed the collisions, and methods that all reach that limit may still differ on the barrier. Tunnelling, other conformers and a weakly bound molecule's free gliding are left out, so the spread isn't the whole error. These are single steps on an ideal face, and not rates of growth.", "celsius": [150, 250, 350, 450], "gas_pressure_Pa": 10, "log10_collisions_with_a_site_per_second": [4.3, 4.3, 4.2, 4.2], "the_whole_molecule": {"vibrations": "calculated", "entropy_of_adsorption_J_per_mol_K_at_250_C_and_1_bar": -201, "desorption": {"log10_prefactor_per_second_at_250_C": 18.5, "arrhenius_activation_energy_eV_at_250_C": {"r²SCAN+rVV10": 0.78, "rev-vdW-DF2": 0.71, "optB88-vdW": 0.96, "HSE06-D3(BJ)": 0.82, "ωB97M-V": 0.77}, "log10_rate_constant_per_second": {"r²SCAN+rVV10": [9.2, 11.0, 12.2, 13.1], "rev-vdW-DF2": [10.0, 11.6, 12.7, "at once"], "optB88-vdW": [7.1, 9.3, 10.7, 11.8], "HSE06-D3(BJ)": [8.7, 10.6, 11.9, 12.8], "ωB97M-V": [9.3, 11.1, 12.3, 13.1], "spread": [2.9, 2.3, 2.0, null]}}, "log10_share_of_sites_taken_if_it_did_not_react": {"r²SCAN+rVV10": [-4.9, -6.8, -8.0, -8.9], "rev-vdW-DF2": [-5.7, -7.4, -8.5, -9.3], "optB88-vdW": [-2.7, -5.0, -6.5, -7.6], "HSE06-D3(BJ)": [-4.4, -6.4, -7.7, -8.6], "ωB97M-V": [-5.0, -6.8, -8.0, -8.9], "spread": [3.0, 2.4, 2.0, 1.7]}}, "reactions": [{"equation": "O–H* + SiH(NMe₂)₃ → O–SiH(NMe₂)₂* + HNMe₂", "vibrations": "calculated", "over_its_transition_state_from_the_bound_molecule": {"log10_prefactor_per_second_at_250_C": 11.3, "arrhenius_activation_energy_eV_at_250_C": {"r²SCAN+rVV10": 0.57, "rev-vdW-DF2": 0.53, "optB88-vdW": 0.51, "HSE06-D3(BJ)": 0.59, "ωB97M-V": 0.53}, "log10_rate_constant_per_second": {"r²SCAN+rVV10": [4.5, 5.8, 6.7, 7.3], "rev-vdW-DF2": [5.0, 6.2, 7.0, 7.6], "optB88-vdW": [5.2, 6.3, 7.1, 7.7], "HSE06-D3(BJ)": [4.3, 5.6, 6.5, 7.2], "ωB97M-V": [5.0, 6.2, 7.0, 7.6], "spread": [0.9, 0.7, 0.6, 0.5]}}, "log10_reverse_rate_constant_per_second": {"r²SCAN+rVV10": [-1.5, 0.8, 2.4, 3.5], "rev-vdW-DF2": [-0.5, 1.7, 3.1, 4.1], "optB88-vdW": [-1.4, 0.9, 2.4, 3.6], "HSE06-D3(BJ)": [-2.5, 0.0, 1.7, 2.9], "ωB97M-V": [-1.9, 0.5, 2.2, 3.3], "spread": [2.0, 1.7, 1.4, 1.2]}, "desorption_of_its_by_product": {"log10_rate_constant_per_second": {"r²SCAN+rVV10": ["at once", "at once", "at once", "at once"], "rev-vdW-DF2": ["at once", "at once", "at once", "at once"], "optB88-vdW": [11.9, 12.7, "at once", "at once"], "HSE06-D3(BJ)": ["at once", "at once", "at once", "at once"], "ωB97M-V": ["at once", "at once", "at once", "at once"]}}, "log10_chance_that_a_colliding_molecule_reacts_before_it_leaves": {"r²SCAN+rVV10": [-4.8, -5.2, -5.6, -5.8], "rev-vdW-DF2": [-4.9, -5.4, -5.7, -5.9], "optB88-vdW": [-1.9, -2.9, -3.6, -4.1], "HSE06-D3(BJ)": [-4.4, -5.0, -5.3, -5.6], "ωB97M-V": [-4.3, -4.9, -5.2, -5.5], "spread": [3.0, 2.5, 2.1, 1.8]}, "log10_rate_per_site_per_second_if_it_were_the_only_reaction": {"r²SCAN+rVV10": [-0.5, -1.0, -1.3, -1.6], "rev-vdW-DF2": [-0.6, -1.1, -1.5, -1.7], "optB88-vdW": [2.4, 1.3, 0.6, 0.1], "HSE06-D3(BJ)": [-0.1, -0.7, -1.1, -1.4], "ωB97M-V": [0.0, -0.6, -1.0, -1.3], "spread": [3.0, 2.4, 2.1, 1.8]}}, {"equation": "O–H* + SiH(NMe₂)₃ → O–Si(NMe₂)₃* + H₂", "vibrations": "calculated and estimated", "over_its_transition_state_from_the_bound_molecule": {"log10_prefactor_per_second_at_250_C": 11.3, "log10_rate_constant_per_second": {"r²SCAN+rVV10": [-9.3, -5.4, -2.7, -0.8], "rev-vdW-DF2": [-9.0, -5.2, -2.5, -0.6], "optB88-vdW": [-9.2, -5.3, -2.6, -0.7], "HSE06-D3(BJ)": [-10.4, -6.2, -3.4, -1.4], "ωB97M-V": [-10.4, -6.2, -3.4, -1.4], "spread": [1.4, 1.0, 0.9, 0.8]}}, "log10_rate_per_site_per_second_if_it_were_the_only_reaction": {"r²SCAN+rVV10": [-14.3, -12.2, -10.7, -9.7], "rev-vdW-DF2": [-14.7, -12.5, -11.0, -9.9], "optB88-vdW": [-11.9, -10.3, -9.1, -8.3], "HSE06-D3(BJ)": [-14.8, -12.6, -11.1, -10.0], "ωB97M-V": [-15.3, -13.0, -11.4, -10.3], "spread": [3.4, 2.7, 2.3, 2.0]}}]}, "run_times": ["placing of the adsorbate's starts, by geometry alone: 6 s on 4 vCPUs (AMD EPYC).", "relaxations with a learned potential, and not DFT, 2 runs (138 atoms): 2 to 72 s each on one shared H100.", "anneals by molecular dynamics, and relaxations with a learned potential, and not DFT, 3 runs (128 to 138 atoms): 46 to 59 s each on one shared H100.", "search for poses with the learned potential PET-MAD-S 1.6.0 and D3 (138 atoms): 2,039 s on 16 vCPUs (AMD EPYC).", "r²SCAN+rVV10 relaxation, with the learned potential PET-MAD choosing the steps, 16 runs (109 to 138 atoms): 38 to 363 s each on 16 vCPUs (AMD EPYC, Intel Xeon).", "r²SCAN+rVV10 single point, with a search for lower electronic states, 16 runs (109 to 138 atoms): 45 to 242 s each on 16 vCPUs (AMD EPYC, Intel Xeon).", "r²SCAN+rVV10 relaxation of a molecule in the DFT code, with the learned potential PET-MAD choosing the steps, 3 runs (2 to 29 atoms): 18 to 37 s each on 8 vCPUs (AMD EPYC).", "r²SCAN+rVV10 single point of a molecule in the DFT code, with a search for lower electronic states, 3 runs (2 to 29 atoms): 30 to 43 s each on 8 vCPUs (AMD EPYC, Intel Xeon).", "search for the step's paths with the learned potential PET-MAD and D3(BJ), 2 runs (138 atoms): 4,085 to 5,586 s each on 16 vCPUs (AMD EPYC).", "first guesses at the step's saddles with the learned potential PET-MAD and D3(BJ), 2 runs (138 atoms): 677 to 744 s each on 16 vCPUs (AMD EPYC).", "searches for saddles and their ends with a learned potential, and not DFT, 6 runs (138 atoms): 48 to 119 s each on one shared H100.", "turning groups about their bonds, with no energies, 2 runs: 3 to 4 s each on 4 vCPUs (AMD EPYC).", "checks of the proposed structures with the learned potential PET-MAD and D3(BJ), 2 runs (138 atoms): 415 to 574 s each on 8 vCPUs (Intel Xeon).", "r²SCAN+rVV10 search for saddles and their ends in the DFT code, with the learned potential PET-MAD choosing the steps, 2 runs (138 atoms): 1,600 to 1,695 s each on 32 vCPUs (AMD EPYC, Intel Xeon).", "r²SCAN+rVV10 search for saddles and their ends in the DFT code, with the learned potential PET-MAD choosing the steps (138 atoms): 1,562 s on 16 vCPUs (AMD EPYC).", "rev-vdW-DF2 single point of a molecule in the DFT code, with a search for lower electronic states, 3 runs (2 to 29 atoms): 12 to 32 s each on 8 vCPUs (AMD EPYC).", "optB88-vdW single point of a molecule in the DFT code, with a search for lower electronic states, 3 runs (2 to 29 atoms): 11 to 29 s each on 8 vCPUs (AMD EPYC).", "HSE06-D3(BJ) single point of a molecule in the DFT code, with a search for lower electronic states (29 atoms): 13 s on one H200.", "ωB97M-V single point of a molecule in the DFT code, with a search for lower electronic states (29 atoms): 20 s on one H200.", "HSE06-D3(BJ) single point of a molecule in the DFT code, with a search for lower electronic states, 2 runs (2 to 10 atoms): 11 to 34 s each on 8 vCPUs (AMD EPYC).", "ωB97M-V single point of a molecule in the DFT code, with a search for lower electronic states, 2 runs (2 to 10 atoms): 28 to 71 s each on 8 vCPUs (AMD EPYC).", "rev-vdW-DF2 single point, with a search for lower electronic states, 3 runs (109 to 138 atoms): 34 to 81 s each on 16 vCPUs (AMD EPYC).", "optB88-vdW single point, with a search for lower electronic states, 3 runs (109 to 138 atoms): 43 to 299 s each on 16 vCPUs (AMD EPYC, Intel Xeon).", "HSE06-D3(BJ) single point, with a search for lower electronic states (109 atoms): 16 s on one H200.", "ωB97M-V single point, with a search for lower electronic states (109 atoms): 32 s on one H200.", "rev-vdW-DF2 single points on 4 structures in the DFT code, with a search for lower electronic states, 2 runs (138 atoms): 173 to 189 s each on 16 vCPUs (AMD EPYC).", "optB88-vdW single points on 4 structures in the DFT code, with a search for lower electronic states, 2 runs (138 atoms): 383 to 674 s each on 16 vCPUs (AMD EPYC, Intel Xeon).", "HSE06-D3(BJ) single points on 4 structures in the DFT code, with a search for lower electronic states, 2 runs (138 atoms): 1,226 to 2,738 s each on 16 vCPUs (Intel Xeon).", "ωB97M-V single points on 4 structures in the DFT code, with a search for lower electronic states, 2 runs (138 atoms): 2,401 to 2,696 s each on 16 vCPUs (AMD EPYC).", "r²SCAN+rVV10 force constants by finite differences in the DFT code, 16 runs (109 to 138 atoms): 55 to 2,502 s each on 16 vCPUs (AMD EPYC, Intel Xeon).", "r²SCAN+rVV10 force constants by finite differences in the DFT code, 2 runs (10 to 29 atoms): 284 to 1,734 s each on 8 vCPUs (AMD EPYC).", "HSE06-D3(BJ) single point, with a search for lower electronic states, 2 runs (138 atoms): 241 to 886 s each on 16 vCPUs (Intel Xeon).", "ωB97M-V single point, with a search for lower electronic states, 2 runs (138 atoms): 534 to 1,093 s each on 16 vCPUs (AMD EPYC, Intel Xeon)."]}